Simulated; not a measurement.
{"formula": "BaNi4As2", "space_group": "R-3m", "property": "relaxed structure and formation energy", "method": {"name": "r²SCAN", "program": "dft", "known_error": "On compounds other than oxides and halides in our tests, it missed measured formation enthalpies by 0.06 eV per atom and volumes by 1.6% on average. Its competing phases and elements may have used any of our builds. Put on one zero, their energies agreed within 0.13 meV per atom in nine of ten, but about one magnetic run in fifty ended in another state."}, "notes": ["A learned potential took the relaxation's first steps, and DFT finished it. No distortion of lower symmetry was looked for, except any that an order of spins or orbitals brings, so the crystal may be unstable against one.", "The hull is built from a list of measured and predicted phases of these elements, in the same method. Most of those were relaxed by a learned potential and then loosely by DFT, which in a few left the potential's cell as it was.", "In our tests the cohesive energies of 22 transition metals missed by 0.4 eV per atom on average, and a compound carries its elements' errors in proportion.", "The states at the Fermi level are averaged over about 0.1 eV.", "A label such as Ni1 counts that element's sites, in the structure's order.", "The formation energy is relative to bcc Ba, ferromagnetic fcc Ni and black As (not its usual form).", "Our list of phases has no other structure of this formula, so none was compared."], "structure": {"cell": {"a": 4.005, "c": 24.837}, "sites": [["Ba", "3a", 0, 0, 0], ["Ni", "6c", 0, 0, 0.1462], ["Ni", "6c", 0, 0, 0.4492], ["As", "6c", 0, 0, 0.24]], "relaxed_in": "r²SCAN", "before_relaxation": {"source": "a calculated one from the Alexandria database", "space_group": "R-3m", "cell": {"a": 4.055, "c": 24.932}, "sites": [["Ba", "3a", 0, 0, 0], ["Ni", "6c", 0, 0, 0.1458], ["Ni", "6c", 0, 0, 0.4487], ["As", "6c", 0, 0, 0.2402]]}}, "values": {"formation_energy_eV_per_atom": -0.488, "energy_above_hull_meV_per_atom": 58, "cohesive_energy_eV_per_atom": 4.26, "band_gap_eV": 0.0, "states_at_fermi_level_per_eV_per_atom": 0.55, "unenhanced_sommerfeld_coefficient_mJ_per_K2_per_mol_of_atoms": 1.3, "density_g_per_cm3": 7.54, "volume_Å3_per_atom": 16.43, "magnetic_order": "none", "dimensions_of_bonding": 3, "is_polar": false, "nearest_neighbours_Å": {"Ni–As": 2.33, "Ba–As": 3.27}, "neighbours": {"Ba": "6 As at 3.27 Å [BaAs₆ octahedron, angles 75 to 105°]", "Ni1": "4 As (1 at 2.33 and 3 at 2.66 Å) and 6 Ni (3 at 2.43 and 3 at 2.53 Å) [NiAs₄ tetrahedron, uneven bonds, angles 98 to 120°]", "Ni2": "3 As at 2.38 Å and 4 Ni (3 at 2.43 and 1 at 2.52 Å)", "As": "7 Ni (1 at 2.33, 3 at 2.38 and 3 at 2.66 Å) and 3 Ba at 3.27 Å"}, "shortest_distances_of_other_pairs_Å": {"Ba–Ni": 3.63}, "lowest_mixture_of_other_formulas": [{"formula": "BaNi9As5", "space_group": "P6_3/mmc", "share_of_atoms": 0.612, "formation_energy_eV_per_atom": -0.484, "structure_is_from": "the Materials Project"}, {"formula": "Ni", "share_of_atoms": 0.204}, {"formula": "Ba5As4", "space_group": "Cmce", "share_of_atoms": 0.184, "formation_energy_eV_per_atom": -1.357, "structure_is_by_analogy": true}], "energy_above_that_mixture_meV_per_atom": 58}, "notes_on_the_results": {"notes": ["Through its 6 As, Ba shares faces with 2 Ni, edges with 6 Ba and 6 Ni, and corners with 24 Ni. Through its 4 As, Ni1 shares a face with 1 Ba, edges with 6 Ni, and corners with 9 Ba and 12 Ni (Ni–As–Ni 76 to 137°). Through its 3 As, Ni2 shares edges with 3 Ba and 3 Ni, and corners with 3 Ba and 12 Ni (Ni–As–Ni 76 to 137°).", "The relaxed crystal is itself among the listed phases, one from Alexandria.", "No lower state came from starting with parallel or opposed spins."]}, "run_times": {"relaxation_and_ground_state": ["The learned potential PET-OMat, first guess at the structure, which DFT may not use (7 atoms): 13 s on 4 vCPUs (AMD EPYC).", "r²SCAN single point, 11 runs: from 11 s (7 atoms, 338 k-points, light settings) to 34 s (14 atoms, 169 k-points, spin-polarised, light settings) on 4 vCPUs (Intel Xeon), summing to 3.9 min.", "r²SCAN single point (14 atoms, 196 k-points, spin-polarised, light settings): 25 s on 16 vCPUs (Intel Xeon).", "r²SCAN relaxation (7 atoms, 392 k-points, 6 steps): 23 s on 4 vCPUs (Intel Xeon).", "r²SCAN single point with band energies (7 atoms, 400 k-points, bands at 213 k-points): 31 s on 4 vCPUs (Intel Xeon).", "Together these used 27 vCPU-minutes."]}}